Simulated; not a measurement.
{"formula": "ScSI", "space_group": "Pmmn", "property": "the gap and the moments in a hybrid functional", "method": {"name": "a hybrid functional, starting from the crystal as relaxed in r²SCAN+rVV10", "program": "dft", "settings": {"hybrid": "B3LYP"}, "run_in": "B3LYP", "as_run": ["The DFT code calculated the crystal as relaxed in r²SCAN+rVV10, with no atom moved, in B3LYP, which has 20% exact exchange at every range, with parameters fitted to molecules."], "in_general": "Bands and any moments are made self-consistent in the hybrid from the ground state's magnetic order, with atoms held and without spin–orbit coupling. The less a crystal screens, the more exact exchange it needs. In our tests against 125 nonmagnetic solids' measured gaps, HSE06 was mostly nearer where PBE0 gave under 5 eV, which averaged 0.5 too wide. PBE0 was nearer above. Beyond 6.5 eV both fell short. The DFT code gives the levels and the moments, and our own scripts find the band edges among them.", "caveats": ["Spin–orbit coupling, which is left out, may narrow this gap. In our tests on 207 iodides, pooled over methods from PBE and r²SCAN to hybrids and G₀W₀, it took 0.2 eV off the gap in the median, and up to 0.5."]}, "notes": ["The DFT code calculated the crystal as relaxed in r²SCAN+rVV10, with no atom moved, in B3LYP, which has 20% exact exchange at every range, with parameters fitted to molecules."], "values": {"band_gap_by_B3LYP_in_eV": 2.99}, "structure": {"origin_choice": 2, "cell": {"a": 3.901, "b": 5.07, "c": 8.939}, "sites": [["Sc", "2a", 0.25, 0.25, 0.1122], ["S", "2b", 0.25, 0.75, 0.0767], ["I", "2b", 0.25, 0.75, 0.6512]], "relaxed_in": "r²SCAN+rVV10", "starting_structure": "a calculated one, made by putting other elements into a structure from the Materials Project or the Crystallography Open Database and relaxing it with the learned potential PET-OMat"}, "notes_on_the_results": {"notes": ["Band gap (B3LYP): 2.99 eV, indirect, from Γ to a point near k = (0.25, 0, 0.5). The least direct gap is 3.08 eV, at Γ. Spin–orbit coupling, which is left out, may narrow this gap. In our tests on 207 iodides, pooled over methods from PBE and r²SCAN to hybrids and G₀W₀, it took 0.2 eV off the gap in the median, and up to 0.5. r²SCAN+rVV10's own gap is 1.99 eV, from Γ to a point near k = (0.17, 0, 0.5), and its least direct gap is 2.04 eV. Here k is in the reciprocal axes of the conventional cell."]}, "run_times": {"this_calculation": ["B3LYP single point with band energies (6 atoms, 64 k-points, bands at 5 k-points): 25 s on 16 vCPUs (Intel Xeon)."]}}